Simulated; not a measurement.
{"formula": "Na6VH8", "space_group": "Fm-3m", "property": "magnetocrystalline anisotropy and orbital moments", "method": {"name": "r²SCAN with spin–orbit coupling, in the projected form, by second variation", "program": "dft", "known_error": "On insulators with first-row d³ or high-spin d⁵ ions in our tests, it missed the measured anisotropy by up to 0.35 meV per magnetic atom. On eight of those in the DFT code, second variation missed by up to 0.13 meV, which was half of that crystal's measured value, and gave the wrong sign for one with a tiny anisotropy. r²SCAN has no unique form for spins that can tilt. On 60 random magnets with small cells, in the DFT code but with older PAW data and coarser k-meshes, the spin–orbit part in its multicollinear form, which we trust less, differed from the projected form's by a median of 21%, and had the other sign for 6. In the projected form, second variation came within 10% of self-consistent runs for 56 of the 58 of those that had both."}, "notes": ["The anisotropy is for 0 K, and includes the dipolar energy. We haven't tested the orbital moments against measurements.", "The remaining notes are on the crystal's structure and ground state.", "r²SCAN can choose the wrong magnetic order, or give one to a crystal that really has none."], "caution": "Some of these results are doubtful; see the notes after them.", "values": {"anisotropy_constant_MJ_per_m3": -0.0052, "anisotropy_energy_meV_per_magnetic_atom": -0.0065, "easy_plane_at_right_angles_to": "c", "direction_is_clear_of_the_known_error": false, "orbital_moments_μB": {"spins along c": {"V": -0.02}, "spins along a": {"V": -0.02}}}, "structure": {"cell": {"a": 9.32}, "sites": [["Na", "24d", 0, 0.25, 0.25], ["V", "4a", 0, 0, 0], ["H", "8c", 0.25, 0.25, 0.25], ["H", "24e", 0.2042, 0, 0]], "relaxed_in": "r²SCAN", "starting_structure": "a calculated one, made by putting other elements into a structure from the Materials Project or the Crystallography Open Database and relaxing it with the learned potential PET-OMat"}, "ground_state": {"method": "r²SCAN", "program": "dft", "energy_above_hull_meV_per_atom": 0, "magnetic_order": "antiferromagnetic"}, "notes_on_the_results": {"notes": ["In the calculated order, spins are opposed in 2/3 of the V–V pairs at 6.59 Å and in none at 9.32 Å. The real crystal's pattern can be another.", "Spin–orbit coupling is added to the collinear state by second variation. In r²SCAN the spin moments within atomic spheres are V ±1.83 μB. Without spin–orbit coupling, and on a rough k-mesh, the gap is about 2.0 eV.", "The spins come out lying in the plane at right angles to c. Along c they cost 0.0065 meV per magnetic atom more, so K = −0.0052 MJ/m³. K is less than semilocal functionals usually miss by in an insulator, so which direction is easier isn't settled. The order has less symmetry than the crystal, and this is for the domain whose spins are reversed by the shortest step along [011] and kept by that along [110].", "In meV per magnetic atom, the energy along a less that along c is made of +0.0005 from spin–orbit coupling in second variation and −0.0070 from the dipolar fields between the atoms (without a sample's shape). Half the change in each element's spin–orbit energy is Na +0.0000, V +0.0005, H +0.0000. That splits what two elements cause together equally between them, and would add up to the first part if second order were exact.", "Orbital moments are means over a site's atoms, projected on orthogonalised (Löwdin) atomic orbitals, in second variation, and positive where parallel to the atom's spin.", "The dipolar part is summed over the spin density of the run without spin–orbit coupling. It leaves out each atom's field on itself, taking an atom to be all the points that lie nearest to it.", "In its projected form, r²SCAN sees the spin density only along the direction that is being tested, so a tilt of the spins away from that direction has no exchange field.", "The finest k-mesh has 256 points, with a smearing of 0.05 eV. The directions are compared by their free energies at that smearing. The PAW data and the cutoff, of 561 eV, are the defaults of the DFT code.", "The remaining notes are on the crystal's structure and ground state.", "Without a U, the gap in r²SCAN of a compound with moments on an open d shell can be several times too narrow."]}, "run_times": {"this_property": ["r²SCAN single point (30 atoms, 32 k-points, spin-polarised): 25 s on 4 vCPUs (Intel Xeon).", "NumPy and SciPy, dipolar sum over the spin density: 34 s on 4 vCPUs (Intel Xeon).", "r²SCAN single point with force-theorem magnetic anisotropy, continued from the converged state, 2 runs (30 atoms, 32 k-points, spin-polarised): 1.7 min and 4.0 min (256-point k-mesh for the non-self-consistent bands) on 4 vCPUs (Intel Xeon).", "Together these used 27 vCPU-minutes."]}}